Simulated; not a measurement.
{"formula": "Pd(BF4)F", "space_group": "P4/n", "property": "orbital make-up of the electronic states", "method": {"name": "r²SCAN, with Löwdin's projections of the states", "program": "our DFT code", "known_error": "In our tests on 61 crystals, our DFT code and VASP agreed within 0.05 eV on a centre and 1 point on a share nine times in ten, but another choice of orbitals often changes a share by 10 to 60% of itself, and typically moves a centre by 0.1 eV, or by 0.3 for an early metal's d and 0.7 for a metal's p."}, "notes": ["Our DFT code projects the states on free atoms' orbitals, made orthogonal by Löwdin's method, and our own script averages over energy, so counts and shares are approximate.", "A shell's centre is the mean energy of the middle 80% of its filled states, over all its element's atoms, and its marks are the means around their 10% and 90% points. Its count includes its share of the bonds, so a formally empty shell has one too.", "What a shell has below the lowest energy that is counted, as in the 2s bands of N, O and F, is left out, so its count can be short.", "Energies are from the valence-band top, and states are counted down to −12 eV. A shell may have gaps between its marks, so its centre is a mean and needn't be a level. Weight in a distant band can pull a mark far out, and the centre too.", "The shares of the highest filled and the lowest empty state are means over any states that are degenerate with them. Those within 0.3 eV can differ, since a flatter band nearby can outweigh that state.", "The rest of the states lies in shells that aren't named, such as most elements' outer s, or in no orbital, as between the atoms. Most metals' empty p shells aren't projected on, so their neighbours' counts and shares take in part of that weight.", "The remaining notes are on the crystal's structure and ground state.", "r²SCAN can choose the wrong magnetic order, or give one to a crystal that really has none."], "caution": "The crystal's structure or ground state is in some doubt; see the notes after the results.", "values": {"filled_shells": {"Pd 4d": {"electrons_per_atom": 8.2, "centre_eV": -1.81, "lower_mark_eV": -5.0, "upper_mark_eV": -0.3}, "B 2p": {"electrons_per_atom": 0.8, "centre_eV": -7.37, "lower_mark_eV": -7.8, "upper_mark_eV": -5.7}, "F 2p": {"electrons_per_atom": 5.6, "centre_eV": -4.69, "lower_mark_eV": -7.8, "upper_mark_eV": -2.1}}, "shares_within_0.3_eV_of_the_valence_band_top_percent": {"Pd 4d": 59, "F 2p": 38, "the rest": 3}, "shares_within_0.3_eV_of_the_conduction_band_bottom_percent": {"Pd 4d": 84, "F 2p": 12, "the rest": 3}, "shares_of_the_highest_filled_state_percent": {"Pd 4d": 55, "F 2p": 39, "the rest": 6}, "shares_of_the_lowest_empty_state_percent": {"Pd 4d": 84, "F 2p": 12, "B 2p": 1, "the rest": 3}}, "structure": {"origin_choice": 2, "cell": {"a": 6.504, "c": 4.145}, "sites": [["Pd", "2c", 0.25, 0.25, 0.183], ["B", "2a", 0.25, 0.75, 0], ["F", "2c", 0.25, 0.25, 0.6833], ["F", "8g", 0.0876, 0.6827, 0.8041]], "relaxed_in": "r²SCAN", "starting_structure": "a calculated one, made by putting other elements into a structure from the Materials Project or the Crystallography Open Database and relaxing it with the learned potential PET-OMat"}, "ground_state": {"method": "r²SCAN", "program": "our DFT code", "energy_above_hull_meV_per_atom": 0, "magnetic_order": "antiferromagnetic"}, "notes_on_the_results": {"notes": ["The remaining notes are on the crystal's structure and ground state.", "Without a U, the gap in r²SCAN of a compound with moments on an open d shell can be several times too narrow."]}, "run_times": {"this_property": ["Our DFT code, r²SCAN single point with density of states (28 atoms, 4×4×4 k-mesh, 9×9×9 k-mesh for the density of states, spin-polarised): 60 s on 16 vCPUs (AMD EPYC)."]}}